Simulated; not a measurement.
{"formula": "Sr2MgH6", "space_group": "P-3m1", "property": "point defect", "of": {"defect": "Li on Mg's site"}, "method": {"name": "HSE06 supercell at one k-point, with the atoms held where r²SCAN left them after a search in PBEsol, and corrected for its size", "program": "VASP 6.6.1, with our DFT code for the band gap and the permittivities, and pydefect 0.10.1 for the correction"}, "notes": ["Charges from +1 to −1 were calculated, in a supercell of 54 atoms whose images lie 9.5 Å apart. There, at one mean-value k-point, away from Γ, VASP relaxed ten defect structures with PBEsol, and then, with r²SCAN, the best at each charge that the defect held. A relaxation stops, often at its first step in the second functional, once it is predicted to gain under 4 meV more in the first or 8 meV in the second, and that gain is counted. One that runs out of steps may have up to 50 meV left. The size correction (after Kumagai and Oba) uses a static permittivity of 11.9 to 17.2 by axis.", "This Li has no valence electron left to give once the defect's charge is −1, so at +1 the further holes are on the host's atoms. Only the nearest neighbours are listed, so longer bonds may be left out.", "The remaining notes are on the crystal's structure and ground state.", "The gap in r²SCAN is typically 20 to 30% too narrow, by our tests."], "caution": "Some of these results are doubtful; see the notes after them.", "values": {"host_band_gap_eV": 3.72, "stable_charges": [1, -1], "transition_levels": [{"charges": "+1/-1", "above_valence_band_eV": 1.51, "below_conduction_band_eV": 2.21}]}, "structure": {"cell": {"a": 5.471, "c": 4.187}, "sites": [["Sr", "2d", "1/3", "2/3", 0.2636], ["Mg", "1a", 0, 0, 0], ["H", "6i", 0.1767, 0.8233, 0.7652]], "relaxed_in": "r²SCAN", "starting_structure": "a calculated one from the Materials Project"}, "ground_state": {"method": "r²SCAN", "program": "our DFT code", "energy_above_hull_meV_per_atom": 5, "magnetic_order": "none"}, "notes_on_the_results": {"notes": ["VASP then ran HSE06 on four of the defect's structures and on the perfect cell, with the atoms held. Those are the states that were stable in r²SCAN or might become so, and the hybrid hasn't tested any other charge. The valence-band top is the perfect cell's highest level, moved by r²SCAN's step from its k-point to the true top, and the gap of 3.7 eV is HSE06's by our DFT code.", "As the Fermi level rises through the gap, the defect's charge goes from +1 to −1. (+1/−1) lies 1.51 eV above the valence-band top and 2.21 eV below the conduction-band bottom. It takes more than one electron at once (negative U), and there the charge 0 lies 0.89 eV higher.", "Counting from the valence-band top, the study from r²SCAN's energies, in the same gap, has (+1/−1) at 1.46 eV.", "At a charge of −1, it has 6 H at 1.97 to 2.00 Å, where Mg had 6 H at 1.94 Å. At a charge of +1, it has 6 H at 1.81 to 2.06 Å, where Mg had 6 H at 1.94 Å, and lies 0.3 Å off the site, and 2 H atoms have moved 0.9 to 1.0 Å off their sites, and two H have formed a bond of 0.76 Å.", "HSE06 often makes so wide a gap too narrow, by a few tenths of an eV or, in the widest, by over 2 eV, so levels may lie further from one edge or both than is given, and one just inside the true gap may be missed."], "on_the_method": {"known_error": "Only two deep acceptors' levels were checked, which were 0.06 and 0.13 eV deeper than measured."}}, "run_times": {"this_property": ["Our DFT code, r²SCAN single point (9 atoms, 150 k-points): 7 s on 4 vCPUs (Intel Xeon).", "Our DFT code, HSE06 single point with band energies (9 atoms, 60 k-points, bands at 2 k-points): 7 s on 16 vCPUs (Intel Xeon).", "Our DFT code, r²SCAN single point with band energies (9 atoms, 189 k-points, bands at 4 k-points): 6 s on 4 vCPUs (Intel Xeon).", "Our DFT code, r²SCAN DFPT Γ-point phonons, permittivity and Born charges with their ground state (9 atoms, 150 k-points, further k-points of its own for the field's response): 10 s on 16 vCPUs (AMD EPYC).", "pydefect, finite-size charge corrections, 16 runs: 2 to 4 s each on 4 vCPUs, summing to 44 s.", "Its runs, timed or not, include those on the perfect crystal, and the semilocal search for the defect's structures."]}}